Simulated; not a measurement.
{"formula": "BiOI", "space_group": "P4/nmm", "property": "an insulator's gap by self-consistent GW, with excitons in the screening", "method": {"name": "QSGW with the vertex, starting from the crystal as relaxed in r²SCAN+rVV10", "program": "VASP 6.6.1; our DFT code", "as_run": ["QSGW with the vertex, by VASP on top of our DFT code's G₀W₀, on the structure that r²SCAN+rVV10 relaxed in our DFT code, without spin–orbit coupling or phonons. Starting from HSE06, the levels and orbitals are iterated in both G and the screening, first plainly and then with the attraction between electrons and holes in the screening."], "by_quantity": ["band gap, least direct gap: QSGW with the vertex"], "in_general": "Quasiparticle self-consistent GW, with a vertex that adds the attraction between electrons and holes to its screening, and so removes most of plain QSGW's excess. A like method missed measured gaps by 0.3 eV on average over 101 crystals (Großmann and colleagues, 2025). Spin–orbit coupling and phonons, which both narrow gaps, are left out. Our DFT code calculates the first step and VASP the further cycles. Our own scripts extrapolate the first step in plane waves and k-points, add the cycles' change, corrected for their coarse mesh, and interpolate onto denser bands."}, "notes": ["QSGW with the vertex, by VASP on top of our DFT code's G₀W₀, on the structure that r²SCAN+rVV10 relaxed in our DFT code, without spin–orbit coupling or phonons. Starting from HSE06, the levels and orbitals are iterated in both G and the screening, first plainly and then with the attraction between electrons and holes in the screening.", "The attraction between electrons and holes makes the electrons screen more strongly, and that is what narrows the gap."], "structure": {"origin_choice": 2, "cell": {"a": 3.991, "c": 9.24}, "sites": [["Bi", "2c", 0.25, 0.25, 0.1318], ["O", "2a", 0.75, 0.25, 0], ["I", "2c", 0.25, 0.25, 0.6689]], "relaxed_in": "r²SCAN+rVV10", "starting_structure": "a measured one from the Crystallography Open Database"}, "values": {"band_gap_by_QSGW_with_the_vertex_in_eV": 2.69, "least_direct_gap_by_QSGW_with_the_vertex_in_eV": 2.99}, "notes_on_the_results": {"notes": ["Band gap by QSGW with the vertex: 2.69 eV, indirect, from X to Z. The least direct gap is 2.99 eV, at Z.", "Between the two edge states HSE06 gives a gap of 2.38 eV, one step of GW from it gives 2.92, QSGW gives 2.94 and QSGW with the vertex gives 2.69.", "Spin–orbit coupling narrows r²SCAN's gap by 0.41 eV, which isn't included."], "on_the_method": {"caveats": ["The vertex's step is from 8 k-points, with 18 filled bands and 69 empty ones. The numerical error is about ±0.22 eV, its largest part from the wide broadening with which the cycles were run."], "uncertainty_of_the_calculation": {"band gap": "0.22 eV"}}}, "run_times": {"this_calculation": ["Our DFT code, G₀W₀@HSE06 quasiparticle energies with their ground state, 2 runs (6 atoms, 372 bands, 100 eV screening cutoff): 96 s (16 k-points) and 3.2 min (36 k-points) on 4 vCPUs (AMD EPYC).", "Our DFT code, G₀W₀@r²SCAN quasiparticle energies with their ground state, 4 runs (6 atoms, 4 k-points): from 24 s (372 bands, 100 eV screening cutoff) to 7.6 min (1,447 bands, 260 eV screening cutoff) on 4 vCPUs, summing to 9.7 min.", "Our DFT code, r²SCAN+rVV10 single point with band energies, 2 runs (6 atoms, 64 k-points): 5 s (bands at 1 k-point) and 14 s (bands at 9 k-points) on 4 vCPUs.", "Our DFT code, r²SCAN single point, 2 runs (6 atoms): 4 s (64 k-points) and 9 s (256 k-points) on 4 vCPUs.", "Our DFT code, r²SCAN single point with band energies, 4 runs (6 atoms, 64 k-points): from 2 s (bands at 4 k-points) to 9 s (bands at 63 k-points) on 4 vCPUs (AMD EPYC), summing to 20 s.", "Our DFT code, r²SCAN+SOC single point with band energies (6 atoms, 64 k-points, with a search for the band edges over many further k-points): 35 s on 16 vCPUs (AMD EPYC)."]}}